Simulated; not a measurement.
{"material": "amorphous Zr₅₃La₄₇ oxide", "nominal_atomic_percent": {"La": 17.0, "O": 63.83, "Zr": 19.17}, "how_its_cells_were_made": "The learned potential PET-MAD-S 1.6 cooled 6 melts of about 100 atoms (starting temperature 4100 to 4300 K) at 89 to 270 K/ps, with its pressure corrected to DFT's, to 45% of their starting temperature, and then to 300 K in a few ps. VASP, in r²SCAN+rVV10 without spin, then relaxed each glass's atoms and volume at 0 K. Springs kept the hot anions from pairing. So fast a quench leaves more disorder than a real glass has, and the composition may really crystallise or unmix.", "cell": "Number 1 of 6. One cell's values scatter about the glass's.", "atoms_in_the_cell": {"La": 16, "O": 62, "Zr": 19}, "structure": {"method": "A learned potential's quench, last relaxed in r²SCAN+rVV10 by our DFT code.", "cubic_cell_side_angstrom": 11.181, "positions_angstrom": {"La": [[3.54, 8.96, 10.36], [9.64, 0.51, 1.12], [7.36, 9.86, 9.77], [5.58, 3.87, 6.71], [4.36, 0.23, 4.42], [5.57, 8.26, 6.67], [1.63, 6.6, 1.41], [7.31, 2.73, 10.17], [1.29, 3.02, 2.57], [5.21, 3.96, 1.76], [3.34, 4.3, 9.52], [7.62, 5.85, 4.56], [2.02, 9.02, 5.7], [10.71, 0.68, 4.79], [11.09, 4.06, 10.17], [0.47, 0.34, 8.55]], "O": [[9.81, 6.74, 3.99], [6.51, 10.23, 5.45], [9.44, 2.77, 0.1], [5.99, 4.03, 4.07], [1.49, 4.77, 8.15], [8.59, 1.58, 5.46], [1.7, 5.22, 3.57], [5.97, 7.39, 0.83], [7.38, 2.85, 1.8], [8.63, 10.42, 7.63], [6.17, 4.63, 10.89], [2.26, 8.22, 8.24], [1.2, 0.9, 1.06], [9.33, 9.53, 4.67], [7.65, 2.24, 7.88], [11.12, 4.59, 1.4], [5.62, 8.21, 9.05], [4.15, 6.03, 2.73], [10.94, 4.48, 5.97], [7.5, 0.57, 0.01], [5.97, 11.14, 8.22], [8.6, 9.29, 1.97], [4.99, 1.91, 0.07], [10.91, 2.07, 7.2], [3.86, 10.3, 6.59], [2.2, 10.65, 3.93], [11.03, 10.42, 2.69], [5.45, 10.07, 11.13], [3.21, 8.57, 1.62], [8.69, 3.78, 3.93], [6.9, 7.81, 3.29], [3.29, 4.05, 5.79], [7.87, 7.8, 6.42], [10.34, 2.13, 2.71], [2.94, 0.01, 9.57], [8.4, 7.79, 10.57], [10.06, 10.3, 10.32], [5.07, 5.42, 8.48], [11.12, 7.53, 6.25], [2.89, 3.46, 0.77], [1.04, 7.95, 3.43], [9.35, 4.11, 8.78], [5.87, 1.66, 5.65], [1.23, 2.28, 4.74], [10.3, 7.45, 1.3], [2.34, 1.43, 7.14], [0.14, 10.31, 6.55], [1.14, 9.02, 0.29], [4.05, 8.07, 4.52], [5.23, 1.73, 2.88], [5.33, 6.11, 5.72], [10.43, 8.11, 8.53], [8.1, 5.55, 1.92], [7.66, 0.46, 2.93], [7.78, 4.6, 6.45], [3.53, 0.09, 1.37], [5.52, 10.02, 2.81], [3.73, 6.43, 10.67], [4.54, 2.55, 8.49], [2.1, 6.56, 5.92], [1.51, 2.32, 9.81], [0.6, 6.53, 10.15]], "Zr": [[7.96, 7.4, 1.32], [0.31, 6.04, 4.83], [7.17, 2.36, 3.89], [9.22, 3.82, 1.97], [9.22, 3.38, 6.97], [4.85, 7.98, 2.6], [2.88, 1.49, 11.17], [7.44, 9.8, 3.7], [1.52, 3.16, 6.49], [7.3, 0.56, 6.77], [10.54, 8.33, 10.56], [0.94, 6.84, 8.05], [1.83, 10.25, 1.97], [10.34, 8.53, 3.06], [4.03, 0.65, 8.0], [5.66, 6.44, 10.1], [9.54, 8.82, 6.73], [5.79, 0.4, 1.23], [3.6, 5.84, 4.74]]}}, "density": {"method": "The volume that VASP's r²SCAN+rVV10 gave after the learned potential's quench.", "known_error": "It was 4% from the measured density (root mean square) in 45 oxide glasses and dense films.", "g_per_cm3": 5.88}, "thermal_conductivity": {"method": "Calculated by the harmonic theory of Allen and Feldman, in r²SCAN+rVV10 without spin, by our plane-wave PAW DFT code. That relaxed the cell's atoms again at its volume, to 0.003 eV/Å, and found its force constants by perturbation theory, at 500 eV and Γ. They were interpolated to 4×4×4 wavevectors, with the long-ranged forces of the Born charges. A mode's diffusivity sums its couplings to the others by the heat flux, and we gave that sum's delta function a Gaussian's standard deviation of 1 meV, which is four spacings of the lower half of the modes. The modes have Bose–Einstein statistics, and the structure is frozen at every temperature. Anharmonicity, the long free paths of sound waves, any electrons' heat and a film's interfaces are left out.", "known_error": "It usually reads low, and it failed its check on films. For about 55 bulk oxide glasses at room temperature, it gave a median 0.8 of the measured value, and 0.65 to 1.1 for eight in ten. About a quarter of those were measured as diffusivities, which we multiplied by our own heat capacities. For 19 oxide and nitride films the median was 0.8 too, but that range was 0.5 to 1.6, and it predicted the changes between one laboratory's films no better than assuming none. In–Zn and In–Ga–Zn oxides read 0.45 to 0.75, and no oxide of Hf or Zr could be checked. Other temperatures are nearly unchecked, and the cold values can be much lower still, as Si₃N₄'s was at 100 K.", "at_300_k_w_per_m_k": 0.801, "along_x_y_and_z_at_300_k_w_per_m_k": [0.815, 0.808, 0.781], "by_temperature_w_per_m_k": {"100 K": 0.414, "150 K": 0.569, "200 K": 0.678, "250 K": 0.751, "300 K": 0.801, "400 K": 0.86, "500 K": 0.892, "600 K": 0.911}}, "dielectric_response": {"method": "Perturbation theory in r²SCAN+rVV10 by our DFT code, on a shifted 2×2×2 mesh, with the ions' part from the harmonic modes at Γ. One soft mode can dominate that part in a cell.", "known_error": "These weren't themselves checked against measurements. In 356 oxide cells both constants were a median 2% above those of a method in VASP, whose static constant erred by about 25% against measured oxides. That one was 1.6 to 1.8 times too high for five of nine films with much La or Zr, and only 0.4 to 0.6 of the four highest measured constants, those of Nb₂O₅, SrTa₂O₆, LaLuO₃ and a bismuth borate.", "electronic_dielectric_constant": 4.43, "static_dielectric_constant": 24.8, "mean_born_charges_e": {"La": 4.22, "O": -2.62, "Zr": 5.0}}, "notes_on_the_results": {"remarks": ["1 of the 6 melts showed Bragg peaks at first, and ended amorphous only when cooled again, faster."]}, "run_times": ["r²SCAN+rVV10 relaxation, perturbation theory with a field and Allen–Feldman sums in our DFT code (97 atoms): 631 s on 16 vCPUs (AMD EPYC)."]}